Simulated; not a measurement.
{"formula": "Ca4GeN4", "space_group": "P2_1/c", "property": "point defect", "of": {"defect": "interstitial H"}, "method": {"name": "DD-RSH-CAM supercell at one k-point, with the atoms held where r²SCAN left them after a search in PBEsol, and corrected for its size", "program": "VASP 6.6.1, with our DFT code for the band gap and the permittivities, and pydefect 0.10.1 for the correction", "known_error": "Hydrogen's levels were 0.13 eV from measured ones on average in eight semiconductors."}, "notes": ["Charges from +1 to −1 were calculated, in a supercell of 72 atoms whose images lie 11.0 Å apart. There, at one mean-value k-point, away from Γ, VASP relaxed eleven defect structures with PBEsol, and then, with r²SCAN, the best at each charge that the defect held. A relaxation stops, often at its first step in the second functional, once it is predicted to gain under 4 meV more in the first or 8 meV in the second, and that gain is counted. One that runs out of steps may have up to 50 meV left. The size correction (after Kumagai and Oba) uses a static permittivity of 13.9 to 17.0 by axis.", "Only its likeliest places were calculated, so a lower one may have been missed. Only the nearest neighbours are listed, so longer bonds may be left out.", "The remaining notes are on the crystal's structure and ground state.", "The gap in r²SCAN is typically 20 to 30% too narrow, by our tests."], "structure": {"cell": {"a": 9.232, "b": 6.027, "c": 11.107, "beta": 116.35}, "sites": [["Ca", "4e", 0.0476, 0.0766, 0.3793], ["Ca", "4e", 0.155, 0.0837, 0.1547], ["Ca", "4e", 0.3533, 0.656, 0.2303], ["Ca", "4e", 0.4222, 0.2443, 0.4557], ["Ge", "4e", 0.2304, 0.6405, 0.4473], ["N", "4e", 0.0884, 0.7466, 0.5144], ["N", "4e", 0.1643, 0.0846, 0.8135], ["N", "4e", 0.3024, 0.612, 0.8839], ["N", "4e", 0.4036, 0.5188, 0.6096]], "relaxed_in": "r²SCAN", "starting_structure": "a measured one from the Crystallography Open Database"}, "values": {"host_band_gap_eV": 2.9, "stable_charges": [1, -1], "transition_levels": [{"charges": "+1/-1", "above_valence_band_eV": 2.19, "below_conduction_band_eV": 0.71}]}, "ground_state": {"method": "r²SCAN", "program": "our DFT code", "energy_above_hull_meV_per_atom": 0, "magnetic_order": "none"}, "notes_on_the_results": {"notes": ["VASP then ran DD-RSH-CAM on three of the defect's structures and on the perfect cell, with the atoms held. Those are the states that were stable in r²SCAN or might become so, and the hybrid hasn't tested any other charge. The valence-band top is the perfect cell's highest level, moved by r²SCAN's step from its k-point to the true top, and the gap of 2.9 eV is DD-RSH-CAM's by our DFT code. DD-RSH-CAM's share of exact exchange falls from 100% at short range to 18% at long range, which is the inverse of the crystal's electronic permittivity, and is half way between at 0.4 Å.", "As the Fermi level rises through the gap, the defect's charge goes from +1 to −1. (+1/−1) lies 2.19 eV above the valence-band top and 0.71 eV below the conduction-band bottom. It takes more than one electron at once (negative U), and there the charge 0 lies 0.38 eV higher.", "Counting from the valence-band top, the study from r²SCAN's energies, in HSE06's gap of 2.5 eV, has (+1/−1) at 1.67 eV. That puts (+1/−1) 0.78 eV below HSE06's conduction-band bottom.", "At a charge of +1, it has 1 N at 1.03 Å. At a charge of −1, it has 4 Ca at 2.17 to 2.36 Å."]}, "run_times": {"this_property": ["Our DFT code, r²SCAN DFPT permittivity and Born charges with their ground state (36 atoms, 36 k-points, further k-points of its own for the field's response): 7 s on one H100 GPU.", "Our DFT code, RPA@r²SCAN dielectric matrix at one q-point with its ground state (36 atoms, 2 k-points, 2,310 empty bands, 100 eV screening cutoff): 67 s on 16 vCPUs (AMD EPYC).", "Our DFT code, DD-RSH-CAM single point (36 atoms, 16 k-points): 2.8 min on 32 vCPUs (Intel Xeon).", "Our DFT code, r²SCAN single point (36 atoms, 16 k-points): 25 s on 4 vCPUs (Intel Xeon 6975P-C).", "Our DFT code, HSE06 single point (36 atoms, 16 k-points): 2.5 min on 32 vCPUs (Intel Xeon).", "Our DFT code, r²SCAN single point with band energies (36 atoms, 50 k-points, bands at 4 k-points): 47 s on 4 vCPUs (Intel Xeon 6975P-C).", "Our DFT code, r²SCAN DFPT Γ-point phonons, permittivity and Born charges with their ground state (36 atoms, 36 k-points, further k-points of its own for the field's response): 10 s on one H100 GPU.", "pydefect, finite-size charge corrections, 13 runs: 2 to 4 s each on 4 vCPUs (AMD EPYC), summing to 33 s.", "Its runs, timed or not, include those on the perfect crystal, and the semilocal search for the defect's structures."]}}